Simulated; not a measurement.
{"material": "amorphous SiO₂/largely crystalline HfO₂ with an oxide layer of 75% Dy and 25% La", "family": "dipole layers between amorphous silica and largely crystalline hafnia", "design": {"dopant": "La", "codopant": "Dy", "share": 75}, "added_cations_1e14_per_cm2": {"Dy": 5.44, "La": 1.81}, "method": "Learned potentials made this structure. NEP89 quenched the two films, and PET-MAD relaxed them, and then, with every mass set to 25 u, melted the middle of the stack at 5000 K, held it at 3200 K for 4.5 ps, cooled it to 1400 K in 9 ps and then to 100 K, and relaxed it. r²SCAN in our DFT code at 500 eV (PAW, Γ point, dipole correction) then relaxed it for up to 12 steps, towards 0.12 eV/Å. Atoms tagged 0 stayed where the potentials put them, and those tagged 2 moved as one body. The undoped stacks' and crystalline oxides' values were calculated beforehand in our DFT code, with the same PAW files. A threshold shift is the vacuum step of a blank, which is the same stack with a layer of HfO₂, less this stack's. The learned potential is poor for open 4f shells, so it melted Y in place of Dy, and only the DFT relaxation tells the two apart. There Dy is trivalent, with its 4f electrons held in the core, so their levels are left out of the gap.", "check_against_measurements": "This method missed its check: for six elements, differences between mean shifts were 0.32 V off, where 0.25 was allowed and predicting no change gives 0.44. That supports a large change's direction, and not its size. The other quantities are unchecked. Measured with Dy alone, in other stacks: about −0.25 V from a 1 nm cap, of which an unknown share reached the interface (Van Elshocht et al., Journal of Vacuum Science and Technology B 27, 209, 2009).", "limits": "There is no silicon channel, gate metal or fixed charge, and the layer was put at the interface by hand. The potentials have no explicit long-range electrostatics. PET-MAD's energies favour large dipoles more than r²SCAN's do, so it probably exaggerates differences between layers. The slab's free faces can set its gap. The melt's height is fixed by an assumed volume for each oxide, which the added thickness mostly repeats.", "note": "This is one small glass. Its step scatters from glass to glass by 0.6 to 1.2 V, depending on the layer, so only the mean of many is a prediction. A state's shares are as our DFT code divides it among the atoms, and another division would give other shares.", "caution": "Some of these results are doubtful; see the notes after them.", "zero_of_the_shifts": "The blank only adds HfO₂ to HfO₂, which should shift nothing, yet its vacuum step lies 0.26 ± 0.05 V from that of the stack with no layer, for an unknown cause. So the zero of these shifts is unsure by about that much, and those from the blank were mostly more negative than the measured ones.", "threshold_shift_of_all_cells_V": {"mean": -0.403, "standard_error": 0.076, "cells": 128, "mean_from_the_stack_with_no_layer": -0.138}, "r2SCAN": {"vacuum_step_hafnia_less_silica_eV": -1.022, "slab_gap_eV": 4.142, "highest_filled_state_shares": {"O": 0.95, "Si": 0.0, "Hf": 0.05, "La": 0.01, "Dy": 0.0}, "lowest_empty_state_shares": {"O": 0.4, "Si": 0.0, "Hf": 0.47, "La": 0.12, "Dy": 0.01}, "threshold_shift_V": -0.503, "largest_force_left_eV_per_angstrom": 0.107, "dopants": {"Dy": {"effective_coordination_number": 5.06, "oxygen_bond_angstrom": 2.241, "share_of_its_oxygens_on_Si": 0.48, "share_of_its_oxygens_on_Hf": 0.59}, "La": {"effective_coordination_number": 4.86, "oxygen_bond_angstrom": 2.447, "share_of_its_oxygens_on_Si": 0.42, "share_of_its_oxygens_on_Hf": 0.67}}, "Si_O_Si_bridges": 40, "oxygens_on_one_Si": 16, "O_O_bonds": 0}, "structure_from_the_learned_potentials": {"cell_angstrom": [10.5, 10.5, 29.0], "elements": "O Si Si O O O Si O O O O Si O Si Si O Si Si O O O Si Si O O O O O O O O O Si O O O Si Si O O O Si O O O O Si O Si O Si O O O O Si O O Si Si O O Si Si O O Si O Si O O O Hf O O Hf O O Hf O O O Hf Hf Hf O O Hf O O Hf O O Hf O O O Hf O O O O O O Hf Hf O O O O O O O O O O O Hf Hf O O O O O O Hf Hf O O Hf O O Hf Hf Hf O O O O Hf O Hf Hf Hf O O La O La Dy Dy Dy O O Dy O O O O O O Dy Dy O", "tags": "11011110011110101111101110110111100101000000001100000110011111001001000012212211222112212211122211111112211121121222122111212212221122222111122111111111111111111111", "positions_angstrom": [[1.668, 2.878, 9.548], [1.684, 7.569, 10.297], [0.545, 3.571, 8.666], [9.753, 0.378, 12.407], [10.244, 4.444, 9.743], [8.367, 2.368, 11.193], [7.78, 1.53, 15.026], [4.433, 6.752, 5.079], [5.133, 9.379, 5.575], [1.274, 0.546, 8.901], [4.863, 5.518, 9.306], [9.804, 5.754, 10.545], [10.469, 7.002, 16.181], [8.955, 9.348, 6.716], [5.354, 7.176, 13.785], [5.259, 4.156, 5.135], [3.186, 5.295, 14.569], [1.074, 7.418, 15.063], [2.78, 3.804, 14.071], [4.82, 9.636, 10.239], [0.078, 2.888, 12.583], [8.358, 6.497, 7.969], [4.243, 9.003, 11.644], [6.034, 3.091, 12.189], [2.211, 1.074, 11.429], [4.256, 7.725, 7.517], [8.964, 6.657, 9.459], [0.509, 3.341, 15.853], [6.817, 6.023, 7.893], [0.316, 8.482, 14.142], [2.383, 8.141, 15.695], [5.285, 7.981, 12.34], [5.089, 0.483, 9.308], [9.848, 2.943, 7.692], [9.446, 10.3, 7.93], [3.879, 10.062, 12.789], [4.066, 5.213, 5.513], [2.238, 1.42, 9.878], [5.896, 3.523, 7.545], [5.955, 1.586, 5.62], [10.474, 4.151, 5.402], [6.244, 3.152, 6.0], [1.408, 8.662, 7.753], [2.59, 8.597, 5.512], [10.284, 9.016, 5.79], [8.441, 7.936, 7.29], [6.812, 2.69, 10.822], [0.6, 8.822, 10.012], [6.064, 0.06, 6.234], [7.864, 3.404, 5.813], [1.165, 8.214, 6.22], [2.559, 4.74, 5.066], [1.379, 4.453, 7.569], [6.216, 1.381, 10.056], [3.74, 1.356, 9.294], [1.242, 4.994, 6.017], [0.971, 6.608, 6.048], [2.567, 6.749, 9.208], [9.303, 1.885, 12.424], [0.452, 9.722, 8.626], [3.671, 5.398, 16.102], [6.905, 3.997, 9.826], [9.262, 3.897, 6.477], [3.867, 6.323, 8.306], [2.727, 8.306, 11.347], [5.434, 0.229, 7.733], [4.122, 8.143, 5.918], [0.694, 6.518, 11.021], [6.134, 4.733, 8.607], [9.126, 5.378, 7.119], [7.634, 10.082, 6.076], [3.843, 5.244, 7.112], [2.474, 10.314, 16.2], [5.569, 7.652, 22.118], [5.568, 10.376, 21.924], [8.813, 10.324, 19.796], [9.068, 7.652, 22.116], [7.32, 5.166, 23.879], [3.969, 7.281, 17.047], [3.904, 9.108, 19.954], [9.071, 10.375, 21.925], [0.318, 2.725, 23.929], [9.068, 3.873, 23.506], [9.389, 4.789, 19.758], [0.607, 4.03, 14.047], [3.818, 5.167, 23.879], [9.066, 2.402, 22.116], [2.018, 5.387, 19.613], [3.818, 7.975, 23.931], [7.318, 2.724, 23.934], [5.308, 10.43, 19.827], [6.981, 9.235, 19.674], [9.374, 8.687, 18.783], [9.07, 9.122, 23.508], [0.319, 7.974, 23.931], [0.319, 10.417, 23.882], [5.613, 6.735, 18.198], [1.949, 2.162, 19.768], [7.548, 3.916, 19.943], [4.12, 6.092, 13.564], [7.242, 1.21, 20.272], [9.184, 3.436, 18.014], [4.083, 1.15, 15.754], [0.317, 5.167, 23.879], [2.069, 3.872, 23.506], [9.86, 5.046, 16.737], [0.33, 6.412, 20.314], [9.04, 0.602, 15.516], [7.318, 10.415, 23.881], [7.283, 6.461, 20.286], [3.903, 5.994, 20.323], [9.07, 5.126, 21.922], [3.023, 3.709, 19.042], [2.069, 10.375, 21.924], [5.569, 5.126, 21.923], [5.569, 2.401, 22.119], [8.653, 5.959, 18.091], [5.569, 3.873, 23.506], [7.318, 6.537, 22.406], [3.983, 9.322, 17.259], [2.174, 1.477, 17.821], [2.523, 7.048, 18.391], [2.069, 2.401, 22.116], [9.434, 4.942, 14.653], [3.819, 2.725, 23.932], [3.818, 1.286, 22.407], [7.31, 2.489, 18.459], [7.319, 7.974, 23.933], [2.068, 5.126, 21.923], [2.069, 9.122, 23.507], [0.34, 0.8, 20.107], [0.703, 10.029, 17.09], [0.318, 6.536, 22.405], [5.569, 9.123, 23.508], [0.317, 1.286, 22.406], [2.068, 7.653, 22.115], [3.818, 10.416, 23.882], [8.64, 0.866, 18.155], [3.75, 1.33, 20.303], [7.544, 7.629, 18.561], [5.685, 3.812, 18.291], [7.318, 1.287, 22.408], [3.818, 6.537, 22.405], [5.727, 5.241, 19.743], [6.697, 6.34, 13.906], [5.066, 8.024, 15.159], [4.136, 1.665, 13.42], [1.882, 0.541, 14.471], [1.791, 8.895, 19.696], [10.368, 1.667, 17.091], [9.451, 9.042, 16.254], [7.675, 4.638, 13.24], [5.642, 1.05, 18.093], [8.949, 5.431, 11.828], [1.196, 10.034, 12.696], [7.315, 2.503, 16.24], [0.569, 3.642, 20.155], [0.754, 5.073, 18.044], [7.395, 8.649, 16.812], [8.386, 2.395, 13.754], [6.51, 0.681, 14.481], [4.11, 2.687, 17.365], [5.781, 10.032, 16.186], [1.617, 5.97, 14.392]]}, "structure_after_r2SCAN": {"cell_angstrom": [10.5, 10.5, 29.0], "elements": "O Si Si O O O Si O O O O Si O Si Si O Si Si O O O Si Si O O O O O O O O O Si O O O Si Si O O O Si O O O O Si O Si O Si O O O O Si O O Si Si O O Si Si O O Si O Si O O O Hf O O Hf O O Hf O O O Hf Hf Hf O O Hf O O Hf O O Hf O O O Hf O O O O O O Hf Hf O O O O O O O O O O O Hf Hf O O O O O O Hf Hf O O Hf O O Hf Hf Hf O O O O Hf O Hf Hf Hf O O La O La Dy Dy Dy O O Dy O O O O O O Dy Dy O", "tags": "11011110011110101111101110110111100101000000001100000110011111001001000012212211222112212211122211111112211121121222122111212212221122222111122111111111111111111111", "positions_angstrom": [[1.665, 2.883, 9.548], [1.649, 7.497, 10.27], [0.545, 3.571, 8.666], [9.84, 0.322, 12.08], [10.215, 4.431, 9.713], [8.368, 2.233, 10.914], [7.803, 1.398, 14.667], [4.433, 6.752, 5.079], [5.133, 9.379, 5.575], [1.182, 0.511, 9.04], [4.862, 5.518, 9.306], [9.782, 5.735, 10.516], [10.476, 6.918, 15.938], [8.955, 9.348, 6.716], [5.352, 7.11, 13.601], [5.259, 4.156, 5.135], [3.194, 5.213, 14.335], [1.07, 7.326, 14.811], [2.815, 3.714, 13.831], [4.729, 9.658, 10.207], [0.114, 2.852, 12.216], [8.358, 6.497, 7.969], [4.195, 8.96, 11.594], [6.116, 3.076, 12.141], [2.367, 1.112, 11.413], [4.256, 7.725, 7.517], [8.979, 6.672, 9.445], [0.456, 3.146, 15.454], [6.817, 6.023, 7.893], [0.304, 8.357, 13.868], [2.378, 8.075, 15.427], [5.297, 7.941, 12.178], [5.004, 0.48, 9.265], [9.848, 2.943, 7.692], [9.446, 10.3, 7.93], [3.796, 9.943, 12.793], [4.066, 5.213, 5.513], [2.233, 1.426, 9.862], [5.896, 3.523, 7.545], [5.955, 1.586, 5.62], [10.474, 4.151, 5.402], [6.244, 3.152, 6.0], [1.408, 8.662, 7.753], [2.59, 8.597, 5.512], [10.284, 9.016, 5.79], [8.441, 7.936, 7.29], [6.824, 2.669, 10.737], [0.546, 8.726, 9.992], [6.064, 0.06, 6.234], [7.864, 3.404, 5.813], [1.165, 8.214, 6.22], [2.559, 4.74, 5.066], [1.379, 4.453, 7.569], [6.052, 1.411, 10.067], [3.651, 1.323, 9.115], [1.242, 4.994, 6.017], [0.971, 6.608, 6.048], [2.534, 6.701, 9.169], [9.362, 1.818, 12.118], [0.419, 9.684, 8.65], [3.699, 5.298, 15.859], [6.916, 4.005, 9.803], [9.262, 3.897, 6.477], [3.867, 6.323, 8.306], [2.698, 8.253, 11.286], [5.434, 0.229, 7.733], [4.122, 8.143, 5.918], [0.692, 6.438, 11.021], [6.134, 4.733, 8.607], [9.126, 5.378, 7.119], [7.634, 10.082, 6.076], [3.843, 5.244, 7.112], [2.45, 10.23, 15.969], [5.467, 7.455, 21.734], [5.466, 10.178, 21.54], [8.712, 10.203, 19.416], [8.966, 7.455, 21.732], [7.218, 4.969, 23.495], [3.947, 7.222, 16.792], [3.808, 8.899, 19.66], [8.969, 10.178, 21.541], [0.216, 2.528, 23.545], [8.966, 3.676, 23.122], [9.229, 4.616, 19.442], [0.641, 3.935, 13.723], [3.716, 4.969, 23.495], [8.964, 2.204, 21.732], [1.941, 5.242, 19.196], [3.716, 7.777, 23.547], [7.216, 2.527, 23.55], [5.173, 10.223, 19.42], [6.893, 9.077, 19.283], [9.308, 8.552, 18.447], [8.968, 8.925, 23.124], [0.217, 7.777, 23.546], [0.217, 10.22, 23.497], [5.578, 6.589, 17.864], [1.882, 2.043, 19.419], [7.422, 3.718, 19.584], [4.145, 6.004, 13.336], [7.156, 1.045, 19.887], [9.164, 3.318, 17.667], [4.049, 1.048, 15.411], [0.215, 4.97, 23.495], [1.967, 3.675, 23.122], [9.926, 4.909, 16.429], [0.232, 6.212, 19.91], [9.015, 0.432, 15.182], [7.216, 10.218, 23.497], [7.216, 6.249, 19.91], [3.817, 5.845, 19.941], [8.968, 4.929, 21.538], [3.062, 3.548, 18.812], [1.967, 10.178, 21.54], [5.467, 4.929, 21.539], [5.467, 2.204, 21.734], [8.717, 5.833, 17.793], [5.467, 3.676, 23.122], [7.216, 6.34, 22.021], [4.023, 9.268, 17.044], [2.119, 1.408, 17.459], [2.45, 6.968, 18.058], [1.967, 2.203, 21.732], [9.5, 4.883, 14.392], [3.717, 2.528, 23.548], [3.716, 1.089, 22.023], [7.229, 2.339, 18.065], [7.217, 7.777, 23.549], [1.966, 4.929, 21.539], [1.967, 8.925, 23.123], [0.236, 0.676, 19.744], [0.709, 9.869, 16.925], [0.216, 6.339, 22.021], [5.467, 8.925, 23.124], [0.215, 1.089, 22.022], [1.966, 7.455, 21.73], [3.716, 10.219, 23.498], [8.566, 0.718, 17.754], [3.646, 1.109, 19.926], [7.498, 7.467, 18.211], [5.652, 3.717, 17.844], [7.216, 1.089, 22.023], [3.716, 6.34, 22.021], [5.618, 5.071, 19.363], [6.707, 6.316, 13.779], [5.014, 7.967, 14.945], [4.232, 1.64, 13.131], [1.611, 0.483, 14.393], [1.655, 8.779, 19.335], [10.343, 1.521, 16.728], [9.436, 8.916, 16.03], [7.667, 4.578, 13.188], [5.568, 0.974, 17.72], [8.893, 5.376, 11.756], [1.21, 9.956, 12.571], [7.319, 2.395, 15.855], [0.496, 3.527, 19.704], [1.021, 4.843, 17.456], [7.358, 8.512, 16.49], [8.481, 2.298, 13.466], [6.514, 0.59, 14.104], [4.011, 2.654, 16.982], [5.783, 9.96, 15.858], [1.639, 5.88, 14.16]]}, "notes_on_the_results": {"known_limit": "Where our DFT code holds a lanthanide's 4f shell in the core, it uses pslibrary's PAW files with an added f projector. That projector was set by agreement with VASP, so a repeat in VASP isn't wholly independent. "}, "run_times": ["melt and quench of 2 cells with the learned potential PET-MAD, 64 runs (164 atoms): 2,496 to 7,906 s each on 4 vCPUs (AMD EPYC, Intel Xeon).", "r²SCAN relaxation in our DFT code, 128 runs (164 atoms): 144 to 1,318 s each on 16 vCPUs (AMD EPYC, Intel Xeon).", "HSE06 single point in our DFT code, 4 runs (164 atoms): 440 to 667 s each on 16 vCPUs (AMD EPYC)."]}